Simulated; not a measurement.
{"formula": "CaAl3", "space_group": "P6_3/mmc", "property": "relaxed structure and formation energy", "method": {"name": "r²SCAN", "program": "dft", "known_error": "On alloys and other crystals with few anions or none in our tests, it missed measured formation enthalpies by 0.05 eV per atom and volumes by 1.5% on average. Its competing phases and elements may have used one too. Put on one zero, their energies agreed within 0.13 meV per atom in nine of ten, but about one magnetic run in fifty ended in another state."}, "notes": ["A learned potential took the relaxation's first steps, and DFT finished it. No distortion of lower symmetry was looked for, except any that an order of spins or orbitals brings, so the crystal may be unstable against one.", "The hull is built from a list of measured and predicted phases of these elements, in the same method. Most of those were relaxed by a learned potential and then loosely by DFT, which in a few left the potential's cell as it was.", "The states at the Fermi level are averaged over about 0.1 eV.", "A label such as Ca1 counts that element's sites, in the structure's order.", "The formation energy is relative to fcc Ca and fcc Al."], "values": {"formation_energy_eV_per_atom": -0.26, "energy_above_hull_meV_per_atom": 12, "cohesive_energy_eV_per_atom": 3.47, "band_gap_eV": 0.0, "states_at_fermi_level_per_eV_per_atom": 0.42, "unenhanced_sommerfeld_coefficient_mJ_per_K2_per_mol_of_atoms": 1.0, "density_g_per_cm3": 2.47, "volume_Å3_per_atom": 20.32, "magnetic_order": "none", "dimensions_of_bonding": 3, "is_polar": false, "nearest_neighbours_Å": {"Al–Al": 2.72, "Ca–Al": 3.23}, "neighbours": {"Ca1": "18 Al (6 at 3.24 and 12 at 3.56 Å) and 2 Ca at 3.81 Å", "Ca2": "12 Al (6 at 3.23, 3 at 3.30 and 3 at 3.35 Å) and 4 Ca (3 at 3.50 and 1 at 3.81 Å)", "Al1": "6 Al at 2.81 Å and 6 Ca at 3.30 Å [icosahedron]", "Al2": "9 Al (6 at 2.74 and 3 at 3.24 Å) and 3 Ca at 3.24 Å", "Al3": "9 Al (6 at 2.72 and 3 at 3.24 Å) and 3 Ca at 3.24 Å", "Al4": "7 Al at 2.72 to 2.84 Å and 5 Ca (2 at 3.23, 1 at 3.35 and 2 at 3.56 Å) [icosahedron]"}, "lowest_mixture_of_other_formulas": [{"formula": "CaAl2", "space_group": "Fd-3m", "share_of_atoms": 0.75, "formation_energy_eV_per_atom": -0.363, "structure_is_from": "the Materials Project"}, {"formula": "Al", "share_of_atoms": 0.25}], "energy_above_that_mixture_meV_per_atom": 12}, "structure": {"cell": {"a": 5.607, "c": 17.908}, "sites": [["Ca", "2c", "1/3", "2/3", 0.25], ["Ca", "4f", "1/3", "2/3", 0.0372], ["Al", "2a", 0, 0, 0], ["Al", "2b", 0, 0, 0.25], ["Al", "2d", "1/3", "2/3", 0.75], ["Al", "12k", 0.1687, 0.3374, 0.6272]], "relaxed_in": "r²SCAN", "before_relaxation": {"source": "a calculated one from the Alexandria database", "space_group": "P6_3/mmc", "cell": {"a": 5.623, "c": 18.073}, "sites": [["Ca", "2c", "1/3", "2/3", 0.25], ["Ca", "4f", "1/3", "2/3", 0.0376], ["Al", "2a", 0, 0, 0], ["Al", "2b", 0, 0, 0.25], ["Al", "2d", "1/3", "2/3", 0.75], ["Al", "12k", 0.1682, 0.3364, 0.6264]]}}, "notes_on_the_results": {"notes": ["Learned potentials relaxed some other structures of this formula and put them higher, and DFT didn't calculate them. The nearest is in space group Pm-3m, and is estimated to lie about 135 meV per atom higher.", "The relaxed crystal is itself among the listed phases, one from Alexandria.", "No moments survive from a start with parallel spins."]}, "run_times": {"relaxation_and_ground_state": ["The learned potential PET-MAD, first guess at the structure, which DFT may not use (24 atoms): 11 s on 4 vCPUs (AMD EPYC).", "r²SCAN single point, 4 runs (24 atoms): from 13 s (243 k-points) to 36 s (98 k-points, light settings) on 4 vCPUs, summing to 85 s.", "r²SCAN relaxation, 2 runs (24 atoms): 21 s (147 k-points, 5 steps) and 23 s (243 k-points, 4 steps) on 16 vCPUs.", "r²SCAN single point with band energies (24 atoms, 147 k-points, bands at 57 k-points): 55 s on 4 vCPUs (Intel Xeon Platinum 8488C).", "Together these used 22 vCPU-minutes."]}}